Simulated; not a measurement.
{"formula": "C8H6N2O2", "space_group": "P-1", "property": "effective masses", "method": {"name": "r²SCAN+rVV10 without spin–orbit coupling or phonons, as the bare bands' conductivity masses, averaged over each edge's carriers at 300 K", "program": "The DFT code and BoltzTraP2 26.3.1"}, "notes": ["A carrier's mass is the harmonic mean over directions.", "The distance to the next band is the least at one k-point, among the states within 0.1 eV of the edge.", "Coordinates of k are in the reciprocal axes of the conventional cell.", "The remaining notes are on the crystal's structure and ground state.", "In a crystal of molecules, the gap in r²SCAN+rVV10 was typically 35 to 45% narrower than by G₀W₀ in our tests."], "values": {"electron_mass_mₑ": 4.4, "electron_masses_by_direction_mₑ": {"at 17° from [10−1]": 2.6, "at 35° from [110]": 6.2, "at 22° from [1−10]": 7.6}, "electron_density_of_states_mass_mₑ": 4.4, "effective_density_of_conduction_states_at_300_K_per_cm3": 2.3e+20, "conduction_bottom_at": "zone-boundary point k = (0, 0, 0.5)", "distance_to_the_next_conduction_band_eV": 0.0, "hole_mass_mₑ": 4.7, "hole_masses_by_direction_mₑ": {"at 8° from a": 2.5, "at 4° from b": 5.1, "at 4° from the normal to the ab plane": 26}, "hole_density_of_states_mass_mₑ": 5.5, "effective_density_of_valence_states_at_300_K_per_cm3": 3.2e+20, "valence_top_at": "Γ", "distance_to_the_next_valence_band_eV": 0.05}, "structure": {"cell": {"a": 3.684, "b": 9.792, "c": 10.125, "alpha": 103.92, "beta": 96.42, "gamma": 98.84}, "sites": [["C", "2i", 0.1066, 0.3015, 0.1667], ["C", "2i", 0.2141, 0.1719, 0.127], ["C", "2i", 0.1981, 0.2757, 0.9521], ["C", "2i", 0.2232, 0.3303, 0.8365], ["C", "2i", 0.2708, 0.1546, 0.9891], ["C", "2i", 0.303, 0.2661, 0.7104], ["C", "2i", 0.3541, 0.3561, 0.6114], ["C", "2i", 0.3523, 0.1227, 0.6757], ["H", "2i", 0.0283, 0.3599, 0.2604], ["H", "2i", 0.182, 0.4398, 0.8497], ["H", "2i", 0.2496, 0.0999, 0.191], ["H", "2i", 0.3598, 0.066, 0.9235], ["H", "2i", 0.4923, 0.8042, 0.5343], ["H", "2i", 0.4607, 0.6337, 0.5655], ["O", "2i", 0.098, 0.3661, 0.0638], ["O", "2i", 0.3041, 0.4813, 0.6436], ["N", "2i", 0.3917, 0.0045, 0.6468], ["N", "2i", 0.4596, 0.2974, 0.4919]], "relaxed_in": "r²SCAN+rVV10", "starting_structure": "a measured one from the Crystallography Open Database"}, "ground_state": {"method": "r²SCAN+rVV10", "program": "dft", "energy_above_hull_meV_per_atom": 299, "magnetic_order": "none"}, "notes_on_the_results": {"notes": ["The valence band comes within 0.02 eV of its top at the zone-boundary point k = (0, 0, 0.5) too.", "The remaining notes are on the crystal's structure and ground state.", "Its volume ends 9% smaller than in the measured structure from which it began. The calculation leaves out thermal and zero-point expansion."], "on_the_method": {"known_error": "We have no test on crystals of molecules or on bands as narrow as its electrons' and holes', whose masses depend strongly on the functional, and whose real carriers often hop as small polarons."}}, "run_times": {"this_property": ["r²SCAN+rVV10 single point with band energies, 6 runs (36 atoms, 24 k-points): from 4 s (bands at 1 k-point) to 44 s (bands at 320 k-points) on 16 vCPUs, summing to 1.8 min.", "BoltzTraP2, band interpolation and Boltzmann transport (36 atoms, 4 bands, 373 irreducible k-points): 6 s on 4 vCPUs (AMD EPYC).", "Together these used 28 vCPU-minutes."]}}